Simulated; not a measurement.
{"formula": "SrPd2Bi2", "space_group": "P2_1/m", "property": "optical response and colour of a metal", "method": {"name": "r²SCAN+rVV10", "program": "dft", "known_error": "In our tests on 21 metals, its reflectance near 633 nm missed the measured one by 4 percentage points in the median, but by 19 to 28 in copper, TiN and AuAl₂, and in an earlier test by 38 in VN."}, "notes": ["The spectrum is that of independent particles, without local fields or spin–orbit coupling. The free electrons' damping isn't calculated, but taken as 0.1 eV. The transitions between bands are smeared by 0.1 eV, and their lifetimes, which would smooth peaks and dips, are left out.", "A reflectance is a flat surface's at normal incidence, and the colour is that of its mirror reflection in daylight. They and ε are means over polarisations. The film is free-standing and has that mean ε, and the sunlight is AM1.5G. The sphere is far smaller than the wavelength, and a value for a range is a mean over photon energy. The dip is the lowest clear local minimum from 390 to 750 nm, and its place is only rough.", "The lowest plasmon is taken as the first energy at which ε₁ rises through zero with an ε₂ under 2, or under 5 if that zero is sharp. The strongest peak of energy loss can lie far higher. Over 8 eV ε₁ often grazes zero, so the plasmon can be many eV wide, and another zero could have counted. Its energy hasn't been tested against measurement."], "values": {"unscreened_plasma_energy_of_free_electrons_eV": 3.98, "least_unscreened_plasma_energy_over_polarisations_eV": 2.83, "polarisation_of_plasmon_and_onset": "in the direction in which the crystal conducts best", "lowest_plasmon_eV": 10.91, "interband_onset_eV": null, "reflectance_percent": {"450 nm": 32, "550 nm": 45, "633 nm": 56, "650 nm": 58}, "permittivity_at_633_nm": {"ε1": -5.2, "ε2": 9.1}, "dip_in_reflectance": {"wavelength_nm": 480, "reflectance_percent": 30}, "interband_ε2": {"0.5 eV": 74, "0.75 eV": 48, "1 eV": 29, "1.25 eV": 20, "1.5 eV": 15, "2 eV": 8.6, "3 eV": 9.0, "5 eV": 7.1}, "plasmonic_quality_−ε1/ε2_at_633_nm": 0.57, "colour_CIELAB": {"L*": 73, "a*": 7, "b*": 17, "C*": 18}, "sunlight_absorbed_by_an_opaque_piece_percent": 41, "daylight_through_a_10_nm_film_percent": 49, "width_of_hyperbolic_range_eV": 0.0, "absorption_of_a_small_sphere_in_water_um2_per_um3": {"400 to 700 nm": 26, "700 to 1350 nm": 6.4}, "mean_interband_ε2_from_800_to_2500_nm": 34}, "structure": {"cell": {"a": 4.898, "b": 4.765, "c": 10.77, "beta": 91.87}, "sites": [["Sr", "2e", 0.2387, 0.25, 0.238], ["Pd", "2e", 0.2538, 0.25, 0.6292], ["Pd", "2e", 0.8103, 0.25, 0.0001], ["Bi", "2e", 0.2924, 0.25, 0.8795], ["Bi", "2e", 0.7484, 0.25, 0.5041]], "relaxed_in": "r²SCAN+rVV10", "starting_structure": "a calculated one from the Materials Project"}, "ground_state": {"method": "r²SCAN+rVV10", "program": "dft", "energy_above_hull_meV_per_atom": 0, "magnetic_order": "none"}, "notes_on_the_results": {"notes": ["The free electrons' plasma energy is 3.98 eV (4.5 nearly perpendicular to the bc plane, 4.4 along b and 2.8 at 4° from c). The plasmon is given for light polarised in the direction in which the crystal conducts best. That polarisation's ε₁ first rises through zero at 2.58 eV, but with an ε₂ of 7.7 that is too damped to count as a plasmon. The lowest zero that is sharp, or has little loss, is the plasmon at 10.91 eV.", "Up to 8 eV, the mean ε₂ of the transitions between bands has a local peak of 9.6 at 3.2 eV. For light polarised in the direction in which the crystal conducts best, the ε₂ of the transitions between bands is already over 1 at 0.3 eV, the lowest energy that is looked at, so no onset is given. A clear window, in which it stays under 1 just above the plasmon, is looked for only where the plasmon lies under 5 eV.", "At 633 nm, depending on the polarisation, the reflectance runs from 52 to 59%, a contrast of 6 points by the unrounded values.", "Between 0.5 and 5 eV, a small sphere of it in water absorbs with its most prominent peak at 2.31 eV, where its cross-section for each volume is 35 μm² per μm³ and ε is −2.0 + 4.9i for the polarisation that absorbs most. By 5 eV that cross-section has risen further, to 67. The sphere's plasmon needs ε₁ near −3.5 and a small ε₂.", "From 3.79 eV to 4.97 eV, ε₁ is negative for one polarisation and positive for another, and that is the widest of several such stretches. But to count as hyperbolic it has to be larger in size than ε₂ in both, and no such range is 0.05 eV wide. Within that stretch it comes nearest at 4.68 eV, where ε is −1.7 + 6.9i at 14° from a and 1.3 + 7.5i at 16° from c."]}, "run_times": {"this_property": ["r²SCAN+rVV10 single point with independent-particle optics (10 atoms, 252 k-points, 100 empty bands): 22 min on 16 vCPUs (AMD EPYC)."]}}